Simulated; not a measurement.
{"formula": "Be2Sn2As3P", "space_group": "C2", "property": "pair of antisites", "of": {"defect": "Be and Sn on each other's sites", "charge": 0}, "method": {"name": "r²SCAN supercell, relaxed in a fixed cell", "program": "dft", "known_error": "It wasn't checked against measurement; in our tests larger cells changed it by up to 0.52 eV, and may change it by more where the two atoms aren't neighbours or leave their sites."}, "notes": ["Two nearby atoms of unlike elements, from among As, Be and Sn, were exchanged in a supercell of 64 atoms that repeats every 11.1 Å, and all atoms were relaxed in the fixed cell.", "Only the neutral defect was calculated, though in a crystal with a gap a charged one may cost less.", "An element's sites are numbered in the order in which the structure lists them.", "The values leave out spin–orbit coupling."], "structure": {"cell": {"a": 12.473, "b": 5.562, "c": 5.561, "beta": 116.28}, "sites": [["Be", "4c", 0.1214, 0, 0.3804], ["Sn", "4c", 0.1241, 0.4876, 0.87], ["As", "2a", 0, 0.7955, 0], ["As", "4c", 0.2499, 0.7439, 0.6952], ["P", "2b", 0, 0.1954, 0.5]], "relaxed_in": "r²SCAN", "starting_structure": "a calculated one from the Open Quantum Materials Database"}, "values": {"energy_to_exchange_two_nearby_atoms_eV": 0.97}, "ground_state": {"method": "r²SCAN", "program": "dft", "energy_above_hull_meV_per_atom": 3, "magnetic_order": "none"}, "notes_on_the_results": {"notes": ["The cheapest pair is Be–Sn (3.93 Å), whose exchange takes 0.97 eV.", "The mean distance to the atoms that were nearest to each site goes from 2.26 to 2.57 Å with Sn on Be's site (3 As and 1 P) and from 2.59 to 2.29 Å with Be on Sn's site (3 As and 1 P).", "The crystal's gap in r²SCAN is 0.99 eV, and the swap leaves no level deep in it, and no free electrons or holes.", "A learned potential (PET-OMat) gave DFT its first guesses, and found no other low minimum by pushing the atoms around this pair, leaving aside any in which it goes back. Also relaxed: Be–Sn (3.96 Å), at the same energy; Be–Sn (3.99 Å), 0.01 eV higher; Be–Sn (3.97 Å), 0.02 eV higher; Be–Sn (4.03 Å), 0.02 eV higher; Be–Sn (3.86 Å), 0.04 eV higher; Be–Sn (3.83 Å), 0.04 eV higher; As1–Sn (2.62 Å), 1.00 eV higher; As2–Sn (2.61 Å), 1.09 eV higher. Further pairs were relaxed only with that potential, which puts As2–Be (2.28 Å) and As1–Be (2.29 Å) higher, though it can misrank them.", "The remaining notes are on the crystal's structure and ground state.", "At its size, the gap in r²SCAN is typically 20 to 40% too narrow, by our tests, and can be under half the real one."]}, "run_times": {"this_property": ["The learned potential PET-OMat, relaxations of a supercell with an antisite pair (64 atoms, 11 defect positions): 43 s on 16 vCPUs (AMD EPYC).", "r²SCAN relaxation in a fixed cell, 10 runs (64 atoms, 6 k-points): from 19 s to 46 s (both of those: 5 steps) on 16 vCPUs, summing to 4.9 min.", "r²SCAN single point, 26 runs: from 17 s (8 atoms, 288 k-points) to 86 s (64 atoms, 36 k-points) on 16 vCPUs, summing to 23 min.", "r²SCAN single point (8 atoms, 48 k-points): 11 s on 4 vCPUs (Intel Xeon).", "Together these used 7.6 vCPU-hours.", "Its runs, timed or not, include those on the perfect crystal."]}}